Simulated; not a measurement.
{"series": "Knocking W, kicked with any ligands of its own, off bare W(110), along the normal, after a modification (9 in the cell, or 10.6 per nm²)", "what_changes": "the modifier, and with it the site", "about": "These values are gathered from the members' own records, and the series may have further members that aren't given here. A pair of members is compared in the methods that have both. The methods disagree on it if two put it in opposite orders, each by more than any stated margin, and it's otherwise too close to tell if one is within that margin. Signs are counted likewise. A percentage is null where the mean size is within the margin. Agreement between methods doesn't show that they're right.", "quantities": [{"quantity": "the least kick that takes it off, in eV", "methods_and_checks": ["Molecular dynamics in r²SCAN in VASP, on few k-points, with each threshold found to within 3%. Where surfaces are compared, each has one site, chosen for its few bonds to the host, and beside a foreign atom if any is. It needn't be the easiest site. A group's atoms all get the same velocity, and the threshold for a recoil of just one of them could be quite different. A sample was searched again in other functionals. Three thresholds in r²SCAN were checked against electron-beam damage. A threshold's largest part is the energy to free an atom, which was checked by 24 elements' cohesive energies, without zero-point or spin–orbit terms. In r²SCAN those are a mean of 0.36 eV (6%) off, and the differences between elements 0.51 eV (25%), of which 94% have the right sign. The three thresholds meet the marks that were set beforehand, but those differences miss theirs, of 20%, so a comparison between elemental solids is rough."], "members": [{"member": "added Cl: WCl from atom 50, with 10 bonds to W", "r²SCAN": 10.6}, {"member": "added H: W from atom 35, with 13 bonds to H and W", "note": "It probably has to squeeze past another atom.", "r²SCAN": 11.1, "PBEsol": 12.2, "RPBE": 11.7}, {"member": "added O: W from atom 51, with 13 bonds to O and W", "note": "It probably has to squeeze past another atom.", "r²SCAN": 17.5}]}, {"quantity": "the frozen removal energy, in eV", "methods_and_checks": ["In VASP, on few k-points. The energy to take the kicked atoms far away with every atom frozen, theirs and the slab's, as single points on the r²SCAN structure. The slab and the free atoms are each neutral, and each the lowest that a few starting spins led to. The other methods start from r²SCAN's electronic states, and only rVV10 has long-range dispersion. Nothing relaxes, so it's more than a desorption energy. It can't be measured."], "members": [{"member": "added Cl: WCl from atom 50, with 10 bonds to W", "r²SCAN": 8.42, "r²SCAN+rVV10": 9.06, "PBEsol": 9.76, "RPBE": 7.37}, {"member": "added H: W from atom 35, with 13 bonds to H and W", "r²SCAN": 10.28, "r²SCAN+rVV10": 10.67, "PBEsol": 11.65, "RPBE": 9.59}, {"member": "added O: W from atom 51, with 13 bonds to O and W", "r²SCAN": 12.62, "r²SCAN+rVV10": 13.04, "PBEsol": 13.78, "RPBE": 11.36}], "agreement": {"margin": 0.1, "all methods": {"on_each_member's_sign": {"agree": 3, "disagree": 0}, "on_each_pair's_order": {"agree": 3, "disagree": 0}}, "r²SCAN+rVV10 against r²SCAN": {"on_each_member's_sign": {"agree": 3, "disagree": 0}, "on_each_pair's_order": {"agree": 3, "disagree": 0}, "mean_difference": 0.483, "mean_absolute_difference_as_percent_of_the_mean_size": 4.6, "mean_absolute_difference_in_changes_between_members_as_percent_of_their_mean_size": 6.0}, "PBEsol against r²SCAN": {"on_each_member's_sign": {"agree": 3, "disagree": 0}, "on_each_pair's_order": {"agree": 3, "disagree": 0}, "mean_difference": 1.29, "mean_absolute_difference_as_percent_of_the_mean_size": 12.4, "mean_absolute_difference_in_changes_between_members_as_percent_of_their_mean_size": 5.0}, "RPBE against r²SCAN": {"on_each_member's_sign": {"agree": 3, "disagree": 0}, "on_each_pair's_order": {"agree": 3, "disagree": 0}, "mean_difference": -1.0, "mean_absolute_difference_as_percent_of_the_mean_size": 9.6, "mean_absolute_difference_in_changes_between_members_as_percent_of_their_mean_size": 13.6}}}]}